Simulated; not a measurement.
{"material": "amorphous SiO₂/largely crystalline HfO₂ with an oxide layer of 75% V and 25% La", "family": "dipole layers between amorphous silica and largely crystalline hafnia", "design": {"dopant": "La", "codopant": "V", "share": 75}, "added_cations_1e14_per_cm2": {"La": 1.81, "V": 5.44}, "method": "Learned potentials made this structure. NEP89 quenched the two films, and PET-MAD relaxed them, and then, with every mass set to 25 u, melted the middle of the stack at 5000 K, held it at 3200 K for 4.5 ps, cooled it to 1400 K in 9 ps and then to 100 K, and relaxed it. r²SCAN at 500 eV (PAW, Γ point, dipole correction) then relaxed it for up to 12 steps, towards 0.12 eV/Å. Atoms tagged 0 stayed where the potentials put them, and those tagged 2 moved as one body. The undoped stacks' and crystalline oxides' values were calculated beforehand in the DFT code, with the same PAW files. A threshold shift is the vacuum step of a blank, which is the same stack with a layer of HfO₂, less this stack's.", "check_against_measurements": "This method missed its check: for six elements, differences between mean shifts were 0.32 V off, where 0.25 was allowed and predicting no change gives 0.44. That supports a large change's direction, and not its size. The other quantities are unchecked. No measured shift was compared for V.", "limits": "There is no silicon channel, gate metal or fixed charge, and the layer was put at the interface by hand. The potentials have no explicit long-range electrostatics. PET-MAD's energies favour large dipoles more than r²SCAN's do, so it probably exaggerates differences between layers. The slab's free faces can set its gap. The melt's height is fixed by an assumed volume for each oxide, which the added thickness mostly repeats.", "note": "This is one small glass. Its step scatters from glass to glass by 0.6 to 1.2 V, depending on the layer, so only the mean of many is a prediction. A state's shares are as the DFT code divides it among the atoms, and another division would give other shares.", "zero_of_the_shifts": "The blank only adds HfO₂ to HfO₂, which should shift nothing, yet its vacuum step lies 0.26 ± 0.05 V from that of the stack with no layer, for an unknown cause. So the zero of these shifts is unsure by about that much, and those from the blank were mostly more negative than the measured ones.", "threshold_shift_of_all_cells_V": {"mean": -0.343, "standard_error": 0.073, "cells": 127, "mean_from_the_stack_with_no_layer": -0.077}, "r2SCAN": {"vacuum_step_hafnia_less_silica_eV": 0.903, "slab_gap_eV": 1.114, "highest_filled_state_shares": {"O": 0.95, "Si": 0.0, "Hf": 0.04, "V": 0.0, "La": 0.0}, "lowest_empty_state_shares": {"O": 0.27, "Si": 0.02, "Hf": 0.0, "V": 0.71, "La": 0.0}, "threshold_shift_V": -2.331, "largest_force_left_eV_per_angstrom": 0.748, "dopants": {"La": {"effective_coordination_number": 6.25, "oxygen_bond_angstrom": 2.459, "share_of_its_oxygens_on_Si": 0.33, "share_of_its_oxygens_on_Hf": 0.75}, "V": {"effective_coordination_number": 3.91, "oxygen_bond_angstrom": 1.723, "share_of_its_oxygens_on_Si": 0.43, "share_of_its_oxygens_on_Hf": 0.39}}, "Si_O_Si_bridges": 39, "oxygens_on_one_Si": 17, "O_O_bonds": 0}, "structure_from_the_learned_potentials": {"cell_angstrom": [10.5, 10.5, 30.0], "elements": "O Si Si Si O O O Si O O O Si Si O Si O Si Si Si O Si O O Si O O O Si Si O O O O O Si O O Si O O Si O O O O Si O O Si O O O O Si O Si O O O Si Si O O Si O O O O O O O O O O O O O O O Hf O O O Hf O O O Hf O O Hf O Hf O O O O Hf O O O Hf O O Hf O O Hf Hf Hf O O O Hf O Hf O O O O O Hf Hf Hf Hf O O O Hf Hf O O Hf O O O Hf Hf Hf O Hf O O O V V O O O O O La V O O O La O O O O O O O O O V V V O", "tags": "00111100000110111001000110100110001110100111110011010100111110001101111012212111111212121221211121122221122121122121221212122111122212221121222111111111111111111111111111", "positions_angstrom": [[3.377, 3.662, 5.948], [4.443, 4.417, 6.932], [7.325, 6.815, 8.986], [2.399, 1.378, 10.809], [7.131, 6.475, 10.546], [10.06, 8.607, 13.536], [4.053, 10.207, 8.396], [3.452, 9.07, 7.394], [10.32, 10.194, 5.761], [0.429, 7.787, 7.044], [9.6, 4.135, 7.259], [1.011, 7.884, 13.741], [4.992, 0.227, 9.59], [0.727, 4.237, 5.304], [4.822, 4.447, 15.351], [5.78, 1.6, 9.231], [1.527, 6.536, 11.042], [1.226, 7.245, 8.393], [0.24, 4.218, 8.378], [8.878, 4.924, 17.426], [5.361, 7.169, 6.876], [0.87, 9.965, 8.216], [9.397, 2.346, 5.27], [7.784, 5.937, 11.932], [0.982, 1.074, 10.035], [4.699, 8.564, 6.489], [9.084, 7.41, 16.17], [9.644, 3.925, 5.672], [10.428, 0.563, 8.891], [1.193, 6.658, 12.56], [9.008, 0.051, 9.505], [4.219, 6.012, 6.809], [7.773, 5.666, 7.904], [6.551, 6.678, 5.884], [8.007, 0.933, 15.211], [4.631, 4.638, 11.124], [10.452, 3.717, 9.878], [0.819, 9.331, 6.716], [5.903, 2.555, 11.868], [2.749, 7.837, 8.231], [1.814, 3.294, 6.15], [8.281, 8.15, 9.055], [6.452, 1.15, 15.544], [8.068, 7.082, 13.009], [4.65, 4.008, 13.766], [9.949, 3.33, 14.289], [6.019, 4.172, 6.539], [0.948, 5.666, 8.489], [7.914, 9.446, 9.974], [6.3, 9.78, 9.93], [9.992, 1.498, 7.638], [10.22, 3.098, 12.648], [1.41, 1.772, 5.74], [3.566, 4.22, 10.0], [2.364, 9.515, 6.265], [7.235, 5.285, 6.394], [2.087, 8.956, 13.128], [2.793, 2.886, 10.4], [0.909, 7.593, 10.018], [9.568, 3.569, 11.256], [5.445, 4.044, 12.398], [4.112, 3.984, 8.456], [5.928, 7.349, 8.404], [10.37, 1.303, 6.056], [6.771, 4.909, 12.633], [0.82, 3.261, 15.085], [1.483, 3.366, 7.748], [8.164, 9.229, 11.569], [3.781, 0.475, 10.673], [6.756, 3.992, 9.702], [2.502, 5.482, 10.419], [8.346, 4.826, 5.278], [6.221, 5.2, 15.673], [3.442, 5.315, 22.912], [10.441, 0.064, 22.909], [8.61, 9.146, 20.68], [6.941, 7.842, 22.722], [10.348, 6.925, 19.038], [3.151, 7.549, 19.284], [3.435, 8.812, 20.718], [4.352, 5.51, 18.566], [7.831, 0.834, 18.834], [8.575, 10.453, 16.395], [10.442, 3.841, 24.298], [6.873, 8.802, 14.378], [8.69, 2.547, 24.669], [0.374, 1.607, 18.758], [1.691, 1.178, 23.192], [1.682, 1.664, 21.098], [5.19, 7.8, 24.677], [3.442, 3.839, 24.294], [8.713, 6.563, 21.063], [5.193, 1.176, 23.192], [2.087, 1.267, 12.391], [1.544, 6.689, 21.147], [1.361, 9.402, 20.388], [3.44, 2.588, 22.708], [10.324, 8.169, 20.662], [5.269, 1.332, 21.183], [1.695, 4.987, 24.728], [3.441, 0.061, 22.906], [8.691, 6.433, 23.209], [1.691, 2.547, 24.662], [8.752, 1.358, 21.129], [8.188, 5.691, 15.81], [8.692, 10.244, 24.726], [10.442, 5.317, 22.916], [7.021, 8.003, 20.496], [10.44, 9.096, 24.304], [1.599, 0.031, 18.579], [5.463, 1.912, 18.739], [5.191, 2.546, 24.664], [10.434, 2.592, 22.711], [4.892, 1.29, 17.025], [5.192, 4.986, 24.727], [9.007, 5.303, 19.382], [10.432, 7.844, 22.723], [8.689, 7.801, 24.684], [8.867, 2.268, 14.922], [6.94, 2.59, 22.709], [5.649, 3.833, 20.396], [8.691, 1.18, 23.194], [6.964, 2.086, 20.323], [5.194, 6.428, 23.205], [6.943, 3.839, 24.297], [8.394, 3.524, 19.989], [3.348, 0.158, 19.698], [5.384, 9.06, 20.62], [3.567, 2.109, 20.413], [3.442, 9.095, 24.301], [6.943, 5.315, 22.914], [1.693, 10.242, 24.723], [10.347, 2.475, 20.47], [5.19, 10.242, 24.723], [1.689, 7.8, 24.676], [8.693, 4.988, 24.73], [0.312, 7.63, 17.131], [2.048, 5.644, 19.527], [6.942, 9.094, 24.303], [2.809, 3.742, 19.524], [1.692, 6.43, 23.206], [6.942, 0.062, 22.909], [3.439, 7.84, 22.72], [1.826, 8.982, 17.273], [5.282, 9.346, 14.845], [6.795, 2.566, 10.346], [4.409, 7.985, 14.662], [9.227, 4.776, 14.44], [1.63, 5.985, 17.567], [4.952, 9.662, 16.522], [1.252, 7.365, 15.203], [3.647, 7.352, 16.926], [8.414, 9.963, 18.094], [1.926, 0.459, 14.941], [9.107, 5.117, 11.449], [2.898, 1.301, 17.438], [2.116, 3.533, 16.828], [4.386, 0.032, 13.845], [3.541, 5.317, 15.762], [6.997, 6.154, 19.188], [8.481, 2.41, 10.859], [4.514, 3.058, 16.168], [7.32, 8.725, 18.401], [8.347, 0.089, 13.804], [10.085, 9.384, 18.353], [0.31, 4.426, 19.879], [5.529, 5.388, 19.759], [8.359, 8.924, 13.26], [2.626, 0.08, 13.59], [5.207, 6.485, 21.05]]}, "structure_after_r2SCAN": {"cell_angstrom": [10.5, 10.5, 30.0], "elements": "O Si Si Si O O O Si O O O Si Si O Si O Si Si Si O Si O O Si O O O Si Si O O O O O Si O O Si O O Si O O O O Si O O Si O O O O Si O Si O O O Si Si O O Si O O O O O O O O O O O O O O O Hf O O O Hf O O O Hf O O Hf O Hf O O O O Hf O O O Hf O O Hf O O Hf Hf Hf O O O Hf O Hf O O O O O Hf Hf Hf Hf O O O Hf Hf O O Hf O O O Hf Hf Hf O Hf O O O V V O O O O O La V O O O La O O O O O O O O O V V V O", "tags": "00111100000110111001000110100110001110100111110011010100111110001101111012212111111212121221211121122221122121122121221212122111122212221121222111111111111111111111111111", "positions_angstrom": [[3.377, 3.662, 5.948], [4.443, 4.417, 6.932], [7.326, 6.819, 9.003], [2.413, 1.436, 10.787], [7.128, 6.445, 10.552], [10.217, 8.479, 13.094], [4.053, 10.207, 8.396], [3.452, 9.07, 7.394], [10.32, 10.194, 5.761], [0.429, 7.787, 7.044], [9.6, 4.135, 7.259], [1.145, 7.891, 13.542], [5.018, 0.245, 9.565], [0.727, 4.237, 5.304], [4.907, 4.542, 15.156], [5.806, 1.575, 9.056], [1.628, 6.534, 10.967], [1.226, 7.245, 8.393], [0.24, 4.218, 8.378], [9.067, 5.645, 17.003], [5.361, 7.169, 6.876], [0.87, 9.965, 8.216], [9.397, 2.346, 5.27], [7.861, 5.889, 11.899], [1.026, 1.114, 9.968], [4.699, 8.564, 6.489], [9.108, 7.888, 15.435], [9.644, 3.925, 5.672], [10.428, 0.563, 8.891], [1.448, 6.576, 12.504], [9.031, 0.032, 9.538], [4.219, 6.012, 6.809], [7.773, 5.666, 7.904], [6.551, 6.678, 5.884], [8.07, 0.984, 15.136], [4.731, 4.7, 11.035], [10.501, 3.674, 9.852], [0.819, 9.331, 6.716], [5.874, 2.505, 11.654], [2.749, 7.837, 8.231], [1.814, 3.294, 6.15], [8.271, 8.157, 9.109], [6.455, 0.99, 15.228], [8.048, 6.95, 13.063], [4.717, 4.016, 13.603], [9.912, 3.379, 14.199], [6.019, 4.172, 6.539], [0.948, 5.666, 8.489], [7.933, 9.438, 10.079], [6.32, 9.822, 9.974], [9.992, 1.498, 7.638], [10.202, 3.081, 12.58], [1.41, 1.772, 5.74], [3.616, 4.254, 9.985], [2.364, 9.515, 6.265], [7.235, 5.285, 6.394], [2.241, 8.986, 12.96], [2.805, 2.96, 10.429], [0.924, 7.593, 10.008], [9.582, 3.578, 11.202], [5.537, 4.002, 12.258], [4.112, 3.984, 8.456], [5.928, 7.349, 8.404], [10.37, 1.303, 6.056], [6.957, 4.699, 12.484], [0.753, 3.2, 15.008], [1.483, 3.366, 7.748], [8.138, 9.211, 11.661], [3.816, 0.565, 10.638], [6.75, 3.977, 9.545], [2.609, 5.55, 10.269], [8.346, 4.826, 5.278], [6.265, 5.393, 15.368], [3.485, 5.51, 22.588], [10.484, 0.259, 22.585], [8.621, 9.371, 20.131], [6.984, 8.038, 22.397], [10.348, 7.161, 18.736], [3.198, 7.741, 18.985], [3.477, 9.005, 20.405], [4.287, 5.649, 18.35], [7.51, 0.877, 18.711], [8.626, 10.75, 16.45], [10.485, 4.036, 23.973], [6.891, 8.915, 14.2], [8.733, 2.743, 24.345], [0.421, 1.78, 18.417], [1.734, 1.373, 22.867], [1.706, 1.829, 20.772], [5.234, 7.995, 24.353], [3.485, 4.035, 23.97], [8.741, 6.789, 20.728], [5.236, 1.372, 22.867], [2.026, 1.318, 12.342], [1.564, 6.888, 20.825], [1.392, 9.586, 20.076], [3.483, 2.784, 22.384], [10.367, 8.361, 20.346], [5.308, 1.471, 20.872], [1.738, 5.183, 24.404], [3.484, 0.257, 22.582], [8.734, 6.628, 22.884], [1.734, 2.742, 24.338], [8.81, 1.621, 20.798], [8.183, 6.074, 15.276], [8.735, 10.439, 24.401], [10.485, 5.512, 22.592], [7.026, 8.156, 20.18], [10.484, 9.292, 23.98], [1.586, 0.154, 18.251], [5.3, 2.202, 18.526], [5.235, 2.741, 24.339], [10.477, 2.788, 22.386], [4.903, 1.391, 16.849], [5.235, 5.182, 24.403], [9.035, 5.54, 19.016], [10.476, 8.039, 22.398], [8.732, 7.996, 24.359], [8.707, 2.415, 14.759], [6.983, 2.786, 22.385], [5.58, 4.027, 20.223], [8.734, 1.376, 22.87], [6.987, 2.329, 20.098], [5.237, 6.624, 22.881], [6.986, 4.035, 23.972], [8.384, 3.71, 19.462], [3.376, 0.318, 19.331], [5.43, 9.242, 20.295], [3.622, 2.264, 20.095], [3.485, 9.291, 23.976], [6.987, 5.511, 22.589], [1.736, 10.438, 24.398], [10.422, 2.686, 20.134], [5.234, 10.438, 24.399], [1.732, 7.996, 24.351], [8.736, 5.184, 24.405], [0.201, 7.784, 16.801], [2.104, 5.816, 19.244], [6.985, 9.29, 23.979], [2.76, 3.855, 19.18], [1.735, 6.625, 22.881], [6.986, 0.258, 22.585], [3.482, 8.036, 22.396], [1.78, 9.034, 16.987], [5.296, 9.568, 14.774], [6.82, 2.542, 10.169], [4.448, 8.218, 14.434], [9.302, 4.873, 14.251], [1.616, 6.127, 17.322], [4.995, 9.683, 16.454], [1.332, 7.406, 15.026], [3.571, 7.447, 16.638], [8.39, 10.06, 18.103], [1.466, 0.312, 14.779], [9.199, 5.165, 11.314], [2.92, 1.365, 17.024], [2.158, 3.641, 16.643], [4.143, 0.294, 14.09], [3.577, 5.351, 15.528], [6.982, 6.269, 18.904], [8.483, 2.445, 10.759], [4.735, 3.166, 15.996], [7.338, 8.753, 18.057], [8.731, 0.039, 13.9], [10.131, 9.545, 18.059], [0.311, 4.641, 19.561], [5.516, 5.541, 19.497], [8.496, 8.921, 13.38], [2.463, 0.127, 13.578], [5.217, 6.694, 20.734]]}, "run_times": ["melt and quench of 2 cells with the learned potential PET-MAD, 64 runs (170 atoms): 3,049 to 9,246 s each on 4 vCPUs (AMD EPYC).", "r²SCAN relaxation, 128 runs (170 atoms): 120 to 1,245 s each on 16 vCPUs (AMD EPYC, Intel Xeon).", "HSE06 single point, 4 runs (170 atoms): 857 to 1,393 s each on 16 vCPUs (AMD EPYC, Intel Xeon)."]}